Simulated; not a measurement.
{"formula": "Ba3SrTa2O9", "space_group": "P-3m1", "property": "band gap under pressure", "method": {"name": "r²SCAN, from cells of slightly less and more volume with the shape and atoms relaxed, at 0 K", "program": "dft", "known_error": "In our tests of r²SCAN on nine mostly stiff crystals without moments, the gap's dE/d ln V was on average 1.0 eV from the measured one and its dE/dP 7 meV per GPa, though a soft crystal's error per GPa can be many times that."}, "notes": ["The slopes leave out spin–orbit coupling, which can change them.", "The remaining notes are on the crystal's structure and ground state.", "In a wide-gap oxide of Ti, V, Nb, Ta, Mo or W, the gap in r²SCAN is typically 0 to 15% below the measured edge of absorption, by our tests.", "With spin–orbit coupling a gap in r²SCAN is usually too narrow, so it needn't be nearer the real one than the gap without."], "caution": "Some of these results are doubtful; see the notes after them.", "values": {"gap_slope_with_pressure_meV_per_GPa": null, "gap_slope_with_log_volume_eV": null, "least_direct_gap_slope_with_log_volume_eV": -0.77, "hydrostatic_bulk_modulus_GPa": 105}, "structure": {"cell": {"a": 5.962, "c": 7.572}, "sites": [["Ba", "1a", 0, 0, 0], ["Ba", "2d", "1/3", "2/3", 0.3107], ["Sr", "1b", 0, 0, 0.5], ["Ta", "2d", "1/3", "2/3", 0.8354], ["O", "3e", 0.5, 0, 0], ["O", "6i", 0.1781, 0.8219, 0.7001]], "relaxed_in": "r²SCAN", "starting_structure": "a calculated one from the Materials Project"}, "ground_state": {"method": "r²SCAN", "program": "dft", "energy_above_hull_meV_per_atom": 0, "band_gap_eV": 3.99, "band_gap_with_spin_orbit_eV": 3.88, "magnetic_order": "none"}, "notes_on_the_results": {"notes": ["With 2% less and more volume (steps of 0.02 in ln V), and the shape and atoms relaxed, the pressure changes by +2.29 and −1.90 GPa, which is a bulk modulus of 105 GPa. Each 1% of volume changes a by 0.20% and c by 0.60%.", "The r²SCAN gap changes by −19 meV when squeezed and by −1 meV when stretched. Those make no single slope. The squeezed side alone gives a dE/d ln V of 0.96 eV and the stretched side −0.04, and neither counts as a result.", "The least direct gap changes by +14 meV when squeezed and by −16 meV when stretched, so its dE/d ln V is −0.77 eV and its dE/dP is 7.4 meV per GPa.", "A slope of under 1 eV in the volume is within the method's error, so even its sign is unsure."]}, "run_times": {"this_property": ["r²SCAN relaxation in a fixed cell, 7 runs (15 atoms, 240 k-points): from 14 s (3 steps) to 39 s (5 steps) on 16 vCPUs (AMD EPYC), summing to 3.5 min.", "r²SCAN single point with band energies, 3 runs (15 atoms, bands at 36 k-points): from 8 s to 9 s (both of those: 48 k-points) on 4 vCPUs (AMD EPYC), summing to 25 s.", "Together these used 58 vCPU-minutes."]}}